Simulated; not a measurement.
{"formula": "Na2ZnP2O7", "space_group": "P4_2/mnm", "property": "spin–orbit splittings at the band edges", "method": {"name": "r²SCAN with spin–orbit coupling", "program": "dft", "known_error": "In our tests on 11 semiconductors with no atom heavier than tellurium, r²SCAN's split-off energies were typically 5% under the measured ones (in Carrier and Wei, arXiv:cond-mat/0403409), while its gaps are usually too narrow, and its spin splittings have had only one test against measurement (Sakano et al., arXiv:1205.3005)."}, "notes": ["The bands, and so the gap, were made self-consistent with spin–orbit coupling, with no atom moved.", "The crystal has an inversion, which with time reversal keeps every level twofold, so no band's spins are split.", "The remaining notes are on the crystal's structure and ground state.", "A real form can lie above another if it is made at high pressure or temperature. DFT can also misrank two forms, as r²SCAN puts rutile above anatase, and hcp Co above bcc.", "The gap in r²SCAN is typically 20 to 30% too narrow, by our tests."], "caution": "The crystal's structure or ground state is in some doubt; see the notes after the results.", "structure": {"cell": {"a": 7.717, "c": 10.242}, "sites": [["Na", "4f", 0.1442, 0.1442, 0], ["Na", "4g", 0.3066, 0.6934, 0], ["Zn", "4d", 0, 0.5, 0.25], ["P", "8j", 0.3612, 0.3612, 0.2096], ["O", "4e", 0, 0, 0.3476], ["O", "8j", 0.3633, 0.3633, 0.3561], ["O", "16k", 0.0808, 0.692, 0.3547]], "relaxed_in": "r²SCAN", "starting_structure": "a calculated one from the Materials Project"}, "values": {"r²SCAN_gap_without_the_coupling_eV": 4.86, "r²SCAN_gap_with_the_coupling_eV": 4.85, "valence_top_at": "Γ", "conduction_bottom_at": "Γ", "valence_spin_splitting_meV": 0, "valence_spin_splitting_coefficient_α_eV_Å": 0, "conduction_spin_splitting_meV": 0, "conduction_spin_splitting_coefficient_α_eV_Å": 0}, "ground_state": {"method": "r²SCAN", "program": "dft", "energy_above_hull_meV_per_atom": 9, "magnetic_order": "none"}, "notes_on_the_results": {"notes": ["Without the coupling, neither edge is a threefold level that lies clear of the other bands, so no split-off energy is given.", "The remaining notes are on the crystal's structure and ground state.", "The crystal lies 9 meV per atom above another structure of this formula, one from the Materials Project in space group P2_1/c."]}, "run_times": {"this_property": ["r²SCAN+SOC single point with band energies (48 atoms, 3×3×3 k-mesh, with a search for the band edges over many further k-points): 40 s on 16 vCPUs (AMD EPYC)."]}}